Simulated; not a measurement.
{"formula": "Nb2V4Co3C3", "space_group": "C2/c", "property": "electric field gradients and quadrupole couplings", "method": {"name": "r²SCAN", "program": "dft", "known_error": "In our tests on 74 crystals, none a known magnet or with a U, 83 quadrupole couplings lay typically 10% from the measured ones, but small ones can be far off, and in four salts with nearly degenerate d orbitals Fe's Mössbauer splittings were mostly 1.6 to 3 times too large."}, "notes": ["The gradients are for atoms at rest. Vzz is the tensor's principal value of largest size. A coupling is the size of eQVzz/h, for the isotope's tabulated quadrupole moment Q (Stone, IAEA, INDC(NDS)-0833, 2021). A site's number counts its element's sites in the structure's order.", "The gradients are those of the magnetic state, whose order, uneven filling of the orbitals or slight distortion can give a site a gradient or an asymmetry that the structure's symmetry forbids. Where it makes a site's atoms differ, the largest is given. An NQR line leaves out the hyperfine field of that order, which would split it.", "The remaining notes are on the crystal's structure and ground state.", "r²SCAN puts the magnetic metals Cr, Fe and Co too low in energy beside many of their compounds, so one that has been made can seem unstable, most of all where that element is among its competing phases.", "r²SCAN can give a metal moments that are too large, or that the real one lacks, and can choose the wrong order."], "caution": "Some of these results are doubtful; see the notes after them.", "structure": {"cell": {"a": 8.843, "b": 5.022, "c": 12.751, "beta": 103.57}, "sites": [["Nb", "8f", 0.0422, 0.0818, 0.8812], ["V", "8f", 0.1107, 0.4098, 0.0855], ["V", "8f", 0.2236, 0.4184, 0.4144], ["Co", "4e", 0, 0.4194, 0.25], ["Co", "8f", 0.2492, 0.1618, 0.2505], ["C", "4c", 0.25, 0.25, 0], ["C", "8f", 0.0836, 0.2496, 0.5005]], "relaxed_in": "r²SCAN", "starting_structure": "a calculated one from the Open Quantum Materials Database"}, "values": {"sites": {"Nb": {"Vzz_1e21_V_per_m2": 3.49, "asymmetry": 0.43, "Vzz_axis": "at 48° to its shortest bond (to C)", "isotope": "93Nb", "quadrupole_coupling_size_MHz": 27.0, "highest_NQR_line_MHz": 4.43}, "V1": {"Vzz_1e21_V_per_m2": -1.95, "asymmetry": 0.29, "isotope": "51V", "quadrupole_coupling_size_MHz": 2.45, "highest_NQR_line_MHz": 0.521}, "V2": {"Vzz_1e21_V_per_m2": -1.68, "asymmetry": 0.34, "isotope": "51V", "quadrupole_coupling_size_MHz": 2.11, "highest_NQR_line_MHz": 0.447}, "Co1": {"Vzz_1e21_V_per_m2": -3.53, "asymmetry": 0.69, "isotope": "59Co", "quadrupole_coupling_size_MHz": 35.9, "highest_NQR_line_MHz": 7.29}, "Co2": {"Vzz_1e21_V_per_m2": -3.5, "asymmetry": 0.97, "isotope": "59Co", "quadrupole_coupling_size_MHz": 35.6, "highest_NQR_line_MHz": 6.85}, "C1": {"Vzz_1e21_V_per_m2": 0.97, "asymmetry": 0.32}, "C2": {"Vzz_1e21_V_per_m2": -0.59, "asymmetry": 0.68}}}, "ground_state": {"method": "r²SCAN", "program": "dft", "energy_above_hull_meV_per_atom": 46, "magnetic_order": "ferrimagnetic"}, "notes_on_the_results": {"notes": ["By Löwdin's projections, Nb's d orbitals hold 4.21 electrons, and dxy + dx²−y² − (dxz + dyz)/2 − dz² is +0.12, with z along the axis of Vzz. These counts move charge from anions to cations, so they compare only between sites with like neighbours, and to about 0.03 electron. A positive imbalance makes Vzz more positive, but uneven p orbitals, which aren't counted, often outweigh it.", "At V1, V2, Co1, Co2, C1 and C2, a coarser mesh of k-points may change the gradient by up to a quarter, or by 0.04 × 10²¹ V/m² where it is small.", "Where the asymmetry is near 1, Vzz's sign and axis say little."]}, "run_times": {"this_property": ["r²SCAN single point with electric field gradients, 2 runs (24 atoms, spin-polarised): 3.6 min (735 k-points) and 4.3 min (363 k-points) on 16 vCPUs.", "r²SCAN single point (24 atoms, 363 k-points, spin-polarised): 4.0 min on 16 vCPUs (Intel Xeon).", "Together these used 3.2 vCPU-hours."]}}